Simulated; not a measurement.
{"formula": "Rb2Ce2PuS6", "space_group": "C2/m", "property": "relaxed structure and formation energy", "method": {"name": "r²SCAN+rVV10", "program": "dft", "known_error": "On compounds of Pa to Cm in our tests, with or without rVV10, it missed over 50 measured formation enthalpies by 0.07 to 0.08 eV per atom and 147 volumes by 2.2% on average."}, "notes": ["One compound that might be among its lowest competing phases, CePu₂S₅ (structure by analogy, space group Pna2_1, with 32 atoms in its primitive cell), went uncalculated, so the energy above the hull may be too low.", "A learned potential took the relaxation's first steps, and DFT finished it. No distortion of lower symmetry was looked for, except any that an order of spins or orbitals brings, so the crystal may be unstable against one.", "The values with spin–orbit coupling rest on a further run, with no atom moved and the spins started along c. All the others leave it out. With Pa to Cm we haven't tested the coupling's effect on the formation energy against measurement, and it can differ much between functionals and between programs.", "The hull is built from a list of measured and predicted phases of these elements, in the same method. Most of those were relaxed by a learned potential and then loosely by DFT, which in a few left the potential's cell as it was.", "In our tests the cohesive energies of Th to Cm missed by up to 1 eV per atom.", "The density takes Pu's mass number as 244.", "The states at the Fermi level are averaged over about 0.1 eV.", "A label such as S1 counts that element's sites, in the structure's order.", "The formation energy is relative to bcc Rb, fcc Ce, distorted δ-Pu (not its usual form, antiferromagnetic in r²SCAN+rVV10, unlike the real metal) and orthorhombic S₈.", "Our list of phases has no other structure of this formula, so none was compared.", "r²SCAN leaves the 4f electron of trivalent Ce at the Fermi level, which can make an insulator a metal. A partly filled 4f shell has several states in r²SCAN, and a calculation can end in one that is up to 0.1 eV per atom above the lowest.", "A partly filled 5f shell has several states in r²SCAN, and a calculation can end in one that is up to 0.1 eV per atom above the lowest, with another gap and another ranking of the magnetic orders.", "The moments on plutonium are the spins alone, without the orbital moment, which opposes the spin and is usually as large or larger. The real moments on plutonium, and their order, may be quite different, or they may vanish. With five 5f electrons plutonium's real moment is about 1 μB at most, and with six it is zero, so a larger spin here doesn't mean a larger real moment.", "Plutonium has no stable isotope, so this crystal is radioactive.", "r²SCAN+rVV10 can give a metal moments that are too large, or that the real one lacks, and can choose the wrong order.", "The moment on Ce is the spin alone, without the orbital moment, which opposes the spin and is usually larger."], "caution": "Some of these results are doubtful; see the notes after them.", "structure": {"cell": {"a": 7.15, "b": 12.422, "c": 8.042, "beta": 107.28}, "sites": [["Rb", "4g", 0, 0.1668, 0], ["Ce", "4h", 0, 0.3341, 0.5], ["Pu", "2c", 0, 0, 0.5], ["S", "4i", 0.2664, 0, 0.3104], ["S", "8j", 0.2275, 0.1678, 0.6893]], "relaxed_in": "r²SCAN+rVV10", "before_relaxation": {"source": "a calculated one from the Alexandria database", "space_group": "C2/m", "cell": {"a": 7.185, "b": 12.421, "c": 8.145, "beta": 107}, "sites": [["Rb", "4g", 0, 0.1671, 0], ["Ce", "4h", 0, 0.3342, 0.5], ["Pu", "2c", 0, 0, 0.5], ["S", "4i", 0.2667, 0, 0.3147], ["S", "8j", 0.2257, 0.1672, 0.6848]]}}, "values": {"formation_energy_eV_per_atom": -2.035, "energy_above_hull_meV_per_atom": 23, "cohesive_energy_eV_per_atom": 4.99, "band_gap_eV": 0.0, "states_at_fermi_level_per_eV_per_atom": 1.18, "unenhanced_sommerfeld_coefficient_mJ_per_K2_per_mol_of_atoms": 2.79, "density_g_per_cm3": 4.32, "volume_Å3_per_atom": 31.0, "magnetic_order": "ferromagnetic", "kind_of_order_is_decided_in_this_method": false, "net_moment_μB_per_formula_unit": 6.0, "formation_energy_with_spin_orbit_eV_per_atom": -2.036, "band_gap_with_spin_orbit_eV": 0.0, "states_at_fermi_level_with_spin_orbit_per_eV_per_atom": 1.19, "dimensions_of_bonding": 3, "is_polar": false, "nearest_neighbours_Å": {"Pu–S": 2.77, "Ce–S": 2.79, "Rb–S": 3.36}, "neighbours": {"Rb": "6 S (2 at 3.36 and 4 at 3.37 Å) [RbS₆ octahedron, angles 75 to 105°]", "Ce": "6 S (2 at 2.79, 2 at 2.80 and 2 at 2.81 Å) [CeS₆ octahedron, angles 84 to 96°]", "Pu": "6 S (2 at 2.77 and 4 at 2.80 Å) [PuS₆ octahedron, angles 84 to 96°]", "S1": "1 Pu at 2.77 Å, 2 Ce at 2.80 Å and 2 Rb at 3.37 Å", "S2": "2 Ce at 2.79 and 2.81 Å, 1 Pu at 2.80 Å and 2 Rb at 3.36 and 3.37 Å"}, "lowest_mixture_of_other_formulas": [{"formula": "RbCeS2", "space_group": "R-3m", "share_of_atoms": 0.416, "formation_energy_eV_per_atom": -2.128, "structure_is_from": "the Materials Project"}, {"formula": "RbPuS2", "space_group": "R-3m", "share_of_atoms": 0.26, "formation_energy_eV_per_atom": -1.953, "structure_is_by_analogy": true}, {"formula": "Ce2PuS5", "space_group": "Pnma", "share_of_atoms": 0.208, "formation_energy_eV_per_atom": -2.241, "structure_is_by_analogy": true}, {"formula": "RbCe2S6", "space_group": "Immm", "share_of_atoms": 0.117, "formation_energy_eV_per_atom": -1.725, "structure_is_by_analogy": true}], "energy_above_that_mixture_meV_per_atom": 23}, "notes_on_the_results": {"notes": ["Through its 6 S, Ce shares edges with 3 Ce and 3 Pu. Through its 6 S, Pu shares edges with 6 Ce. That count leaves out Rb.", "The magnetic order is undecided, since the lowest states are too close to rank with confidence.", "Any gap is under 0.05 eV. Its Fermi level lies less than 0.1 eV below a gap of about 0.5 eV, with 1 hole between them for every 11 atoms. r²SCAN puts the filled 5f levels of plutonium too high and the empty ones too low, which can close a gap, and then makes its magnetic order unreliable."]}, "run_times": {"relaxation_and_ground_state": ["The learned potential PET-OMat, first guess at the structure, which DFT may not use (11 atoms): 11 s on 4 vCPUs (AMD EPYC).", "r²SCAN+rVV10 single point (11 atoms, 30 k-points, spin-polarised): 3.5 min on 4 vCPUs (Intel Xeon).", "r²SCAN+rVV10 single point, 18 runs (spin-polarised): from 32 s (11 atoms, 100 k-points, light settings) to 14 min (11 atoms, 288 k-points) on 16 vCPUs, summing to 90 min.", "r²SCAN+rVV10 single point, 2 runs (spin-polarised): 19 min (44 atoms, 48 k-points, light settings) and 35 min (22 atoms, 144 k-points) on 32 vCPUs (Intel Xeon).", "r²SCAN+rVV10 relaxation, 3 runs (11 atoms, spin-polarised): from 2.9 min (108 k-points, 4 steps) to 6.8 min (288 k-points, 2 steps) on 16 vCPUs (Intel Xeon), summing to 15 min.", "r²SCAN+rVV10 relaxation (22 atoms, 72 k-points, spin-polarised, 6 steps): 41 min on 32 vCPUs (Intel Xeon).", "r²SCAN+rVV10 single point, with its SCF unconverged, 2 runs (spin-polarised): 2.9 min (11 atoms, 100 k-points, light settings) and 13 min (22 atoms, 144 k-points) on 16 vCPUs (Intel Xeon).", "r²SCAN+rVV10 relaxation, with its SCF unconverged (22 atoms, 72 k-points, spin-polarised): 6.1 min on 16 vCPUs (Intel Xeon).", "r²SCAN+rVV10 single point with band energies, 3 runs (11 atoms, 288 k-points, spin-polarised): from 11 min (bands at 215 k-points) to 13 min (bands at 17 k-points) on 16 vCPUs (Intel Xeon), summing to 35 min.", "r²SCAN+rVV10 single point with density of states (11 atoms, 4×4×4 k-mesh, 8×8×8 k-mesh for the density of states, spin-polarised): 4.5 min on 16 vCPUs (Intel Xeon).", "r²SCAN+rVV10+SOC single point with density of states (11 atoms, 4×4×4 k-mesh, 8×8×8 k-mesh for the density of states): 8.8 min on 16 vCPUs (Intel Xeon).", "Together these used 98 vCPU-hours."]}}